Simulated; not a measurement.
{"formula": "BaCu2Se2", "space_group": "Pnma", "property": "point defect", "of": {"defect": "interstitial Ba"}, "method": {"name": "r²SCAN supercell at one k-point, searched from several starting structures in PBEsol, corrected for its size, and set against HSE06's band edges", "program": "VASP 6.6.1, with our DFT code for the band edges and the permittivity, and pydefect 0.10.1 for the correction"}, "notes": ["Charges from +2 to 0 were calculated, in a supercell of 60 atoms whose images lie 9.6 Å apart. There, at one mean-value k-point, away from Γ, VASP relaxed seven defect structures with PBEsol, and then, with r²SCAN, the best at each charge that the defect held. A relaxation stops, often at its first step in the second functional, once it is predicted to gain under 4 meV more in the first or 8 meV in the second, and that gain is counted. One that runs out of steps may have up to 50 meV left. The size correction (after Kumagai and Oba) uses a static permittivity of 15.8 to 17.5 by axis.", "The remaining notes are on the crystal's structure and ground state.", "r²SCAN puts Cu's and Ag's filled d levels too high, so such a compound's gap is typically 0.6 to 1.1 eV too narrow, and can close."], "caution": "Some of these results are doubtful; see the notes after them.", "structure": {"cell": {"a": 9.576, "b": 4.198, "c": 10.783}, "sites": [["Ba", "4c", 0.2414, 0.25, 0.1772], ["Cu", "4c", 0.0555, 0.25, 0.8885], ["Cu", "4c", 0.0783, 0.25, 0.4572], ["Se", "4c", 0.341, 0.25, 0.4608], ["Se", "4c", 0.4788, 0.25, 0.8309]], "relaxed_in": "r²SCAN", "starting_structure": "a measured one from the Crystallography Open Database"}, "values": {"host_band_gap_eV": 1.69, "stable_charges": [2, 0], "further_charges_may_be_stable": true, "transition_levels": [{"charges": "+2/0", "above_valence_band_eV": 1.47, "below_conduction_band_eV": 0.22}], "formation_energy_with_fermi_level_at_valence_band_top_eV": {"+2": 4.43, "+1": 5.97, "0": 7.36}, "formation_energy_with_fermi_level_in_mid_gap_eV": 6.11, "growth_for_these_energies": {"favours_the_defect": "most", "chemical_potentials_from_elements_at_0_K_eV": {"Ba": -4.3}, "in_equilibrium_with": ["elemental Cu", "solid BaSe from the Materials Project", "solid Cu₃Se₂ from the Materials Project"]}, "capture_of_a_carrier": {"charge_before": 0, "captures": "hole", "zero_phonon_line_eV": 1.39, "relaxation_energy_eV": 0.35, "mean_phonon_energy_meV": null, "huang_rhys_factor": null, "classical_barrier_to_nonradiative_capture_eV": null, "emission_peak_if_radiative_eV": 1.04, "emission_width_at_300_K_eV": 0.32}}, "ground_state": {"method": "r²SCAN", "program": "our DFT code", "energy_above_hull_meV_per_atom": 1, "magnetic_order": "none"}, "notes_on_the_results": {"notes": ["Aligned by the mean electrostatic potential, HSE06's valence-band top lies 0.58 eV below r²SCAN's, and its conduction-band bottom 0.12 eV above r²SCAN's, whose gap is 0.98 eV with the supercell's settings. Unless it is said below, a deep level stays put while those edges move, so its depth changes by that edge's shift.", "The level (+2/0) takes more than one electron at once, but there the charge +1 lies 0.08 eV higher, so near that a negative U isn't shown.", "At a charge of +2, it has 5 Se at 2.86 to 3.44 Å, 1 Cu at 3.37 Å and 1 Ba at 3.47 Å, and 2 Cu atoms have moved 2.4 to 2.5 Å away from it. At a charge of 0, it has 4 Se at 2.93 to 3.08 Å, 3 Cu at 2.95 to 3.25 Å and 1 Ba at 3.49 Å, and one Cu atom has moved 2.8 Å away from it.", "From its element at 0 K, whatever else that would form, it costs 4.30 eV less.", "At a charge of 0 the defect can capture a hole from the valence-band top, which frees 1.39 eV. The atoms then rearrange, by 75.5 amu^½ Å in mass-weighted distance, and give 0.35 eV to phonons, so the emission peaks at 1.04 eV. Of that relaxation, 0.11 eV is the correction for the cell's size, mostly for the ions' polarisation beyond it. The motion and its forces are only those within the cell. An atom moves by 1.5 Å or more, so that distance is too long if a like site lies nearer. By the forces that set off that motion, the phonons' mean energy is 15 meV, and so the Huang–Rhys factor is 23. That makes the band 0.17 eV wide at half its height in the cold, and 0.32 eV at 300 K. The two states' parabolas cross 0.79 eV up, which is the classical barrier to capture without light. Any error in HSE06's gap passes into these energies. This capture is at the level (+1/0), 1.39 eV above the valence-band top and 0.30 eV below the conduction-band bottom. That isn't among the levels above, since the state at a charge of +1 misses being stable by 0.08 eV where it comes nearest. In that state, with one unpaired electron and 41% of the atoms' spin on three Cu, one Se and one Ba, it has 4 Se at 2.87 to 3.37 Å, 2 Cu at 3.33 to 3.49 Å and 1 Ba at 3.46 Å, and 2 Cu atoms have moved 2.3 to 2.5 Å away from it. One pair of parabolas doesn't describe so long a move, so the phonons' energy, the Huang–Rhys factor and the barrier can't be trusted. In our tests in GaN, this method's emission peaks were 0.15 to 0.9 eV too low.", "At a charge of +2 at least one starting structure didn't settle, or rearranged the whole cell, and is left out. No run was made at a negative charge, since the search stops where PBEsol shows no level of the defect's own for more electrons, so such a state isn't ruled out.", "Only its likeliest places were calculated, so a lower one may have been missed. At a charge of 0 it has pushed one Cu so far that it may have taken that atom's site, and left that atom as the interstitial. The two may then cost less apart. Only the nearest neighbours are listed, so longer bonds may be left out.", "The remaining notes are on the crystal's structure and ground state.", "An estimate puts this formula's other structure higher. It rests on a stored DFT result in our DFT code's r²SCAN+D3, shifted by a fit to the scale of our DFT code's r²SCAN. Only the shift depends on a structure that a learned potential relaxed."], "on_the_method": {"known_error": "This sort of defect wasn't checked systematically, but donors' levels deeper than 0.1 eV were 0.4 eV from measured ones on average, and anion vacancies' 0.6 eV; formation energies were 0.5 eV off for Schottky and Frenkel pairs, nearly all in halides, and a like calculation of neutral oxygen vacancies was 0.8 eV off."}}, "run_times": {"this_property": ["Our DFT code, r²SCAN single point (20 atoms, 24 k-points): 17 s on 4 vCPUs (AMD EPYC).", "Our DFT code, HSE06 single point (20 atoms, 63 k-points): 2.5 min on 32 vCPUs (AMD EPYC).", "Our DFT code, r²SCAN single point with band energies (20 atoms, 63 k-points, bands at 4 k-points): 33 s on 4 vCPUs (AMD EPYC).", "Our DFT code, r²SCAN DFPT Γ-point phonons, permittivity and Born charges with their ground state (20 atoms, 60 k-points, 220-point k-mesh for the density and further k-points of its own for the field's response): 11 min on 16 vCPUs (AMD EPYC).", "pydefect, finite-size charge corrections, 10 runs: 2 to 3 s each on 4 vCPUs (Intel Xeon), summing to 21 s.", "Its runs, timed or not, include those on the perfect crystal, and any on an element, but not those behind its hull of competing phases."]}}